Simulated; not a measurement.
{"material": "amorphous Zr₅₈Si₄₂ oxide", "family": "amorphous high-κ oxides", "design": {"base": "Zr", "second": "Si", "second_percent": 42, "third": null, "third_percent": 0, "fourth": null, "fourth_percent": 0, "nitrogen": 0}, "nominal_atomic_percent": {"O": 66.67, "Si": 14.0, "Zr": 19.33}, "method": "The learned potential PET-MAD-S 1.6 cooled 6 melts of about 100 atoms (starting temperature 3900 to 4300 K) at 87 to 95 K/ps, with its pressure corrected to DFT's, to 45% of their starting temperature, and then to 300 K in a few ps. r²SCAN+rVV10 then relaxed each glass's atoms and volume at 0 K. Springs kept the hot anions from pairing. So fast a quench leaves more disorder than a real glass has, and the composition may really crystallise or unmix. VASP then calculated the cells in r²SCAN+rVV10 at one k-point, without spin. A cell counts as relaxed if no force is over 0.15 eV/Å. A learned potential proposes how the ions follow a strain or a field, and directions in which it slides are pinned. That can leave one cell's modulus a fifth too high. The moduli are Voigt's averages, an upper bound. Neighbours are counted within 1.32 times the cation's usual distance to its three nearest anions, and their means are over the cations. The mean bond length averages each kind of bond's median. The formation energy is from the elements' crystals and molecules, whose runs had their own cutoff and k-meshes, with no correction. The electrons' responses are plain r²SCAN's. The spectrum is of independent electrons on a finer mesh, with the empty bands raised by HSE06's shift. Tauc's line is fitted where α is 30,000 to 200,000 per cm, and no gap is given where it ends well below the cells' lowest transitions. The index is at 633 nm, from ε∞ in a finite field, with that spectrum's dispersion.", "check_against_measurements": {"summary": "Against measurements on dense films and bulk glasses of oxides and oxynitrides, this method's mean error, and its root-mean-square error in a change, were: density 1% low and 5% (45 cases); Young's modulus 18% low and 21% (29 cases); index 1% high and 3% (34 cases); dielectric constant κ 3% low and 37% (76 cases); Tauc gap 13% low and 23% (31 cases, and 1 with no value). Over amorphous materials of all sorts, they were 1% high and 2% for 50 bond lengths, and 1% high and 13% for 53 coordination numbers. No formation energy or thermal conductivity was compared.", "properties": {"density": {"bar": "met", "least_change_taken_as_resolved": "12%"}, "Young's modulus": {"bar": "missed, with an error in a change of 21% (23% among films), against a bar of 11% and 64% for predicting no change", "least_change_taken_as_resolved": "26%"}, "refractive index": {"bar": "missed, with an error in a change of 4.1% among films, against a bar of 3.5% and 19% for predicting no change", "least_change_taken_as_resolved": "7%"}, "dielectric constant κ": {"bar": "missed, with an error in a change of 37% (45% among films), against a bar of 15% and 90% for predicting no change", "least_change_taken_as_resolved": "57%"}, "Tauc gap": {"bar": "missed, with an error in a change of 23%, against a bar of 9% and 39% for predicting no change", "least_change_taken_as_resolved": "26%"}, "mean bond length": {"bar": "missed, with an error in a change of 2.7% among films, against a bar of 2% and 22% for predicting no change", "least_change_taken_as_resolved": "4%"}, "mean coordination number": {"bar": "missed, with an error in a change of 13% (15% among films), against a bar of 10% and 69% for predicting no change", "least_change_taken_as_resolved": "17%"}}}, "known_limit": "In the comparison with measurements, five of nine films with much La or Zr had a calculated κ of 1.6 to 1.8 times the measured one, though two of LaLuO₃ had a third too little. So a rise in κ that comes from adding either may not be real.", "density_g_per_cm3": {"mean": 4.14, "standard_error": 0.039, "cells": 6}, "youngs_modulus_gpa": {"mean": 104.613, "standard_error": 7.303, "cells": 6}, "refractive_index": {"mean": 1.898, "standard_error": 0.012, "cells": 4}, "static_dielectric_constant": {"mean": 13.155, "standard_error": 0.369, "cells": 4}, "tauc_gap_ev": {"mean": 5.402, "standard_error": 0.048, "cells": 4}, "mean_coordination": {"mean": 5.355, "standard_error": 0.041, "cells": 6}, "mean_bond_length_angstrom": {"mean": 1.975, "standard_error": 0.002, "cells": 6}, "formation_energy_ev_per_atom": {"mean": -3.334, "standard_error": 0.006, "cells": 6}, "reuss_lower_bound_on_youngs_modulus_gpa": 96.902, "neighbours": {"O": {"Si": {"number": 0.852, "median_distance_angstrom": 1.628}, "Zr": {"number": 1.825, "median_distance_angstrom": 2.136}}, "Si": {"O": {"number": 4.06, "median_distance_angstrom": 1.628}}, "Zr": {"O": {"number": 6.293, "median_distance_angstrom": 2.136}}}, "spectrum": {"note": "Near and below the gap it includes the defect states that so fast a quench leaves.", "photon_energy_ev": [4.4, 4.9, 5.4, 5.9, 6.4, 6.9, 7.4, 7.9, 8.4], "epsilon_2": [0.0, 0.001, 0.026, 0.316, 1.133, 2.46, 3.291, 3.653, 3.798]}, "notes_on_the_results": {"remarks": ["HSE06's highest filled and lowest empty levels at Γ, which may be a defect's, lie 5.28, 4.84, 5.15, 5.50 eV apart in the cells. It puts the six levels on each side of the gap 1.18 eV further apart, on average, than r²SCAN does.", "Tauc's line is fitted to the cells' mean r²SCAN spectrum of independent electrons, raised by that much, where α is 30,000 to 200,000 cm⁻¹. α first reaches 10,000 cm⁻¹ at 5.65 eV and 100,000 cm⁻¹ at 6.25 eV.", "The cells' own indices are 1.903, 1.916, 1.912, 1.863, and those cells' mean density is 4.138 g/cm³."]}, "run_times": ["melt and quench on the learned potential PET-MAD-S 1.6 (with VASP's single points, to correct its pressure), 6 runs (99 to 102 atoms): 4,792 to 7,466 s each on 4 vCPUs (AMD EPYC).", "r²SCAN+rVV10 relaxation in VASP, 6 runs (99 to 102 atoms): 285 to 832 s each on 16 vCPUs (AMD EPYC, Intel Xeon).", "r²SCAN response to a field in VASP, 4 runs (99 to 102 atoms): 1,248 to 2,572 s each on 16 vCPUs (AMD EPYC).", "r²SCAN+rVV10 force constants in VASP, 4 runs (99 to 102 atoms): 447 to 760 s each on 16 vCPUs (AMD EPYC, Intel Xeon).", "r²SCAN+rVV10 elastic constants in VASP, 6 runs (99 to 102 atoms): 599 to 1,340 s each on 16 vCPUs (AMD EPYC, Intel Xeon).", "HSE06 levels in VASP, 4 runs (99 to 102 atoms): 155 to 342 s each on 16 vCPUs (AMD EPYC).", "r²SCAN optical spectrum in VASP, 4 runs (99 to 102 atoms): 582 to 1,940 s each on 16 vCPUs (AMD EPYC)."]}